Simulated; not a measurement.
{"series": "Bilayers of one compound, of α-In₂Se₃'s type, with a centre of inversion", "what_changes": "the compound", "about": "These values are gathered from the members' own records, and the series may have further members that aren't given here. A pair of members is compared in the methods that have both. The methods disagree on it if two put it in opposite orders, each by more than any stated margin, and it's otherwise too close to tell if one is within that margin. Signs are counted likewise. A percentage is null where the mean size is within the margin. Agreement between methods doesn't show that they're right.", "quantities": [{"quantity": "the barrier to sliding out of the lower hollow, in meV per cell"}, {"quantity": "the binding energy, in meV/Å²"}, {"quantity": "the spacing in the lower hollow, in Å", "methods_and_checks": ["Plane-wave PAW DFT in VASP, for free-standing layers with static nuclei, each in its method's own structure. Any values in HSE06 or the RPA are instead single points on the r²SCAN+rVV10 structures. Each layer's type of structure is assumed, and it may never have been made in that form. r²SCAN+rVV10's steps are 10% off measured ones in bilayers and 20% in thicker stacks, for BN and dichalcogenides. It puts MoS₂'s above those of WS₂, MoSe₂ and WSe₂, where the one study of all four puts it lowest. Barriers, binding energies and gaps weren't checked against measurements, and the one wall's width that was is 51% too large. "], "members": [{"member": "α-In₂Se₃-type Ga₂S₃ (fourfold side down) on α-In₂Se₃-type Ga₂S₃ (fourfold side up), parallel", "r²SCAN+rVV10": 3.21, "LDA": 2.998}, {"member": "α-In₂Se₃-type Ga₂S₃ (fourfold side up) on α-In₂Se₃-type Ga₂S₃ (fourfold side down), parallel", "r²SCAN+rVV10": 3.119, "LDA": 2.911}, {"member": "α-In₂Se₃-type Al₂Se₃ (fourfold side down) on α-In₂Se₃-type Al₂Se₃ (fourfold side up), parallel", "r²SCAN+rVV10": 3.36, "LDA": 3.174}, {"member": "α-In₂Se₃-type Al₂Se₃ (fourfold side up) on α-In₂Se₃-type Al₂Se₃ (fourfold side down), parallel", "r²SCAN+rVV10": 3.3, "LDA": 3.09}, {"member": "α-In₂Se₃-type Ga₂Se₃ (fourfold side down) on α-In₂Se₃-type Ga₂Se₃ (fourfold side up), parallel", "note": "Its own record lists a doubt.", "r²SCAN+rVV10": 3.283, "LDA": 3.054}, {"member": "α-In₂Se₃-type Ga₂Se₃ (fourfold side up) on α-In₂Se₃-type Ga₂Se₃ (fourfold side down), parallel", "note": "Its own record lists a doubt.", "r²SCAN+rVV10": 3.19, "LDA": 2.901}, {"member": "α-In₂Se₃-type In₂S₃ (fourfold side down) on α-In₂Se₃-type In₂S₃ (fourfold side up), parallel", "note": "Its own record lists a doubt.", "r²SCAN+rVV10": 3.052, "LDA": 2.775}, {"member": "α-In₂Se₃-type In₂S₃ (fourfold side up) on α-In₂Se₃-type In₂S₃ (fourfold side down), parallel", "r²SCAN+rVV10": 3.016, "LDA": 2.691}, {"member": "α-In₂Se₃ (fourfold side down) on α-In₂Se₃ (fourfold side up), parallel", "r²SCAN+rVV10": 3.1, "LDA": 2.808}, {"member": "α-In₂Se₃ (fourfold side up) on α-In₂Se₃ (fourfold side down), parallel", "r²SCAN+rVV10": 3.035, "LDA": 2.677}, {"member": "α-In₂Se₃-type Al₂Te₃ (fourfold side down) on α-In₂Se₃-type Al₂Te₃ (fourfold side up), parallel", "r²SCAN+rVV10": 3.592, "LDA": 3.324}, {"member": "α-In₂Se₃-type Al₂Te₃ (fourfold side up) on α-In₂Se₃-type Al₂Te₃ (fourfold side down), parallel", "r²SCAN+rVV10": 3.502, "LDA": 3.185}, {"member": "α-In₂Se₃-type Ga₂Te₃ (fourfold side down) on α-In₂Se₃-type Ga₂Te₃ (fourfold side up), parallel", "note": "In rev-vdW-DF2, rev-vdW-DF2 with spin–orbit coupling, optB86b-vdW and LDA a gap is under 0.15 eV, or closed. So small a gap is rough, since the k-mesh and the smearing can move it by a few hundredths of an eV or more. Its own record lists a doubt.", "r²SCAN+rVV10": 3.497, "LDA": 3.183}, {"member": "α-In₂Se₃-type Ga₂Te₃ (fourfold side up) on α-In₂Se₃-type Ga₂Te₃ (fourfold side down), parallel", "note": "In rev-vdW-DF2, rev-vdW-DF2 with spin–orbit coupling, optB86b-vdW and LDA a gap is under 0.15 eV, or closed. So small a gap is rough, since the k-mesh and the smearing can move it by a few hundredths of an eV or more. In rev-vdW-DF2, optB86b-vdW and LDA at least one stacking is a semimetal, so the barriers, and any energies from the usual k-points, are rough. Its HSE06 values are at 480 eV and 9×9 k-points, which is finer than in most cases. Its own record lists a doubt.", "r²SCAN+rVV10": 3.296, "LDA": 2.807}, {"member": "α-In₂Se₃-type In₂Te₃ (fourfold side down) on α-In₂Se₃-type In₂Te₃ (fourfold side up), parallel", "note": "Its own record lists a doubt.", "r²SCAN+rVV10": 3.334, "LDA": 2.971}, {"member": "α-In₂Se₃-type In₂Te₃ (fourfold side up) on α-In₂Se₃-type In₂Te₃ (fourfold side down), parallel", "note": "Its own record lists a doubt.", "r²SCAN+rVV10": 3.169, "LDA": 2.663}], "agreement": {"margin": 0.005, "all methods": {"on_each_member's_sign": {"agree": 16, "disagree": 0}, "on_each_pair's_order": {"agree": 103, "disagree": 14, "too_close_to_tell": 3}}, "LDA against r²SCAN+rVV10": {"on_each_member's_sign": {"agree": 16, "disagree": 0}, "on_each_pair's_order": {"agree": 103, "disagree": 14, "too_close_to_tell": 3}, "mean_difference": -0.303, "mean_absolute_difference_as_percent_of_the_mean_size": 9.3, "mean_absolute_difference_in_changes_between_members_as_percent_of_their_mean_size": 50.9}}}, {"quantity": "the gap in the hollow that is lower in r²SCAN+rVV10, in eV", "methods_and_checks": ["Plane-wave PAW DFT in VASP, for free-standing layers with static nuclei, each in its method's own structure. Any values in HSE06 or the RPA are instead single points on the r²SCAN+rVV10 structures. Each layer's type of structure is assumed, and it may never have been made in that form. r²SCAN+rVV10's steps are 10% off measured ones in bilayers and 20% in thicker stacks, for BN and dichalcogenides. It puts MoS₂'s above those of WS₂, MoSe₂ and WSe₂, where the one study of all four puts it lowest. Barriers, binding energies and gaps weren't checked against measurements, and the one wall's width that was is 51% too large. "], "members": [{"member": "α-In₂Se₃-type Ga₂S₃ (fourfold side down) on α-In₂Se₃-type Ga₂S₃ (fourfold side up), parallel", "r²SCAN+rVV10": 2.083, "LDA": 1.566, "HSE06": 2.654}, {"member": "α-In₂Se₃-type Ga₂S₃ (fourfold side up) on α-In₂Se₃-type Ga₂S₃ (fourfold side down), parallel", "r²SCAN+rVV10": 2.116, "LDA": 1.595, "HSE06": 2.694}, {"member": "α-In₂Se₃-type Al₂Se₃ (fourfold side down) on α-In₂Se₃-type Al₂Se₃ (fourfold side up), parallel", "r²SCAN+rVV10": 1.913, "LDA": 1.397, "HSE06": 2.303}, {"member": "α-In₂Se₃-type Al₂Se₃ (fourfold side up) on α-In₂Se₃-type Al₂Se₃ (fourfold side down), parallel", "r²SCAN+rVV10": 1.946, "LDA": 1.408, "HSE06": 2.316}, {"member": "α-In₂Se₃-type Ga₂Se₃ (fourfold side down) on α-In₂Se₃-type Ga₂Se₃ (fourfold side up), parallel", "note": "Its own record lists a doubt.", "r²SCAN+rVV10": 1.25, "LDA": 0.781, "HSE06": 1.651}, {"member": "α-In₂Se₃-type Ga₂Se₃ (fourfold side up) on α-In₂Se₃-type Ga₂Se₃ (fourfold side down), parallel", "note": "Its own record lists a doubt.", "r²SCAN+rVV10": 1.314, "LDA": 0.802, "HSE06": 1.709}, {"member": "α-In₂Se₃-type In₂S₃ (fourfold side down) on α-In₂Se₃-type In₂S₃ (fourfold side up), parallel", "note": "Its own record lists a doubt.", "r²SCAN+rVV10": 1.405, "LDA": 0.93, "HSE06": 1.865}, {"member": "α-In₂Se₃-type In₂S₃ (fourfold side up) on α-In₂Se₃-type In₂S₃ (fourfold side down), parallel", "r²SCAN+rVV10": 1.461, "LDA": 0.911, "HSE06": 1.95}, {"member": "α-In₂Se₃ (fourfold side down) on α-In₂Se₃ (fourfold side up), parallel", "r²SCAN+rVV10": 0.916, "LDA": 0.459, "HSE06": 1.272}, {"member": "α-In₂Se₃ (fourfold side up) on α-In₂Se₃ (fourfold side down), parallel", "r²SCAN+rVV10": 1.022, "LDA": 0.415, "HSE06": 1.371}, {"member": "α-In₂Se₃-type Al₂Te₃ (fourfold side down) on α-In₂Se₃-type Al₂Te₃ (fourfold side up), parallel", "r²SCAN+rVV10": 1.059, "LDA": 0.664, "HSE06": 1.346}, {"member": "α-In₂Se₃-type Al₂Te₃ (fourfold side up) on α-In₂Se₃-type Al₂Te₃ (fourfold side down), parallel", "r²SCAN+rVV10": 1.076, "LDA": 0.655, "HSE06": 1.364}, {"member": "α-In₂Se₃-type Ga₂Te₃ (fourfold side down) on α-In₂Se₃-type Ga₂Te₃ (fourfold side up), parallel", "note": "In rev-vdW-DF2, rev-vdW-DF2 with spin–orbit coupling, optB86b-vdW and LDA a gap is under 0.15 eV, or closed. So small a gap is rough, since the k-mesh and the smearing can move it by a few hundredths of an eV or more. Its own record lists a doubt.", "r²SCAN+rVV10": 0.327, "LDA": -0.04, "HSE06": 0.661}, {"member": "α-In₂Se₃-type Ga₂Te₃ (fourfold side up) on α-In₂Se₃-type Ga₂Te₃ (fourfold side down), parallel", "note": "In rev-vdW-DF2, rev-vdW-DF2 with spin–orbit coupling, optB86b-vdW and LDA a gap is under 0.15 eV, or closed. So small a gap is rough, since the k-mesh and the smearing can move it by a few hundredths of an eV or more. In rev-vdW-DF2, optB86b-vdW and LDA at least one stacking is a semimetal, so the barriers, and any energies from the usual k-points, are rough. Its HSE06 values are at 480 eV and 9×9 k-points, which is finer than in most cases. Its own record lists a doubt.", "r²SCAN+rVV10": 0.284, "LDA": -0.129, "HSE06": 0.607}, {"member": "α-In₂Se₃-type In₂Te₃ (fourfold side down) on α-In₂Se₃-type In₂Te₃ (fourfold side up), parallel", "note": "Its own record lists a doubt.", "r²SCAN+rVV10": 0.793, "LDA": 0.413, "HSE06": 1.053}, {"member": "α-In₂Se₃-type In₂Te₃ (fourfold side up) on α-In₂Se₃-type In₂Te₃ (fourfold side down), parallel", "note": "Its own record lists a doubt.", "r²SCAN+rVV10": 0.826, "LDA": 0.318, "HSE06": 1.071}]}]}